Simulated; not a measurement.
{"material": "amorphous Zr₀.₆Ba₀.₄O₁.₆ on 4H-SiC", "family": "amorphous insulators on GaN and silicon carbide", "design": {"channel": "4H-SiC", "host": "Zr", "guest": "Ba", "share": 0.4, "nitrogen": 0}, "what": "one periodic stack of amorphous Zr₀.₆Ba₀.₄O₁.₆ and 4H-SiC(0001), with two interfaces", "formula": "Ba14Zr21C120H24O68Si120", "method": "Quenched from the melt with the learned potential PET-MAD, and partly relaxed in r²SCAN with the channel's inner planes held. The barriers use this stack's line-up, HSE06 edges for the channel, and dielectric-dependent PBE0 edges for the vibrating glass. The channel is two mirrored halves, whose backs are capped with hydrogen and face each other across a gap.", "check_against_measurements": {"summary": "Barriers for holes were compared with 18 photoemission values from three groups, mostly of simple oxides on GaN. A change of insulator within one group's values was 0.63 eV off, against 1.03 eV for predicting no change, but among the metal oxides alone it was hardly better than predicting no change. Barriers for electrons failed the same check (1.6 eV off, no better than no change), and oxynitrides, the interface's own dipole and the other properties are unchecked.", "properties": {"barrier for holes": {"bar": "missed, with an error in a change of 0.63 eV, where 0.5 was allowed and predicting no change gives 1.03", "least_change_taken_as_resolved": "0.65 eV"}}, "failed": {"barrier for electrons": "an error in a change of 1.63 eV, against a bar of 0.50 and 1.60 for predicting no change"}}, "known_limit": "Against 12 measured cases on GaN and SiC, ten of this method's conduction edges were within about 0.8 eV, as often high as low. MgO's was about 3 eV too low, and that of an oxide of Al and Ti 1.5 eV too high. So a change in the barrier for electrons between insulators was no better than predicting none.", "caveats": ["By our own rule, a cell is partly crystallised if its cations' strongest Bragg peak is over half a perfect crystal's. Glassy ones have 0.15 to 0.4 of it, and some lie between.", "The hybrid's gaps of these glasses can miss those of real films by about 2 eV either way. Silica's is 9.9 eV against a measured 8.9 (Afanas'ev and Stesmans, 2000), and MgO's barriers on GaN are 2.3 eV for holes and 0.1 for electrons, against a measured 1.2 and 2.8 (Supardan and colleagues, 2019)."], "quench_ps": 13.8, "partly_crystallised": false, "strongest_bragg_peak_of_the_cations": 0.267, "barriers_ev": {"electrons": 0.766, "holes": 1.861}, "r2scan_gap_at_one_k_point_ev": 1.483, "largest_force_left_ev_angstrom": 0.039, "structure_from_learned_potential": {"lattice_angstrom": [[9.228, 5.328, 0.0], [-9.228, 5.328, 0.0], [0.0, 0.0, 46.459]], "sites_fractional": [["Si", 0.0047, 0.5024, 0.5896], ["Si", 0.1675, 0.8359, 0.5797], ["Si", 0.0022, 0.0027, 0.5905], ["Si", 0.1716, 0.3387, 0.5897], ["Si", 0.3404, 0.6718, 0.5892], ["Si", 0.3332, 0.1723, 0.5907], ["Si", 0.5047, 0.5074, 0.5891], ["Si", 0.6714, 0.8414, 0.592], ["Si", 0.4932, 0.9981, 0.5906], ["Si", 0.6657, 0.3341, 0.5903], ["Si", 0.8383, 0.6632, 0.5915], ["Si", 0.8324, 0.1737, 0.5917], ["C", 0.1703, 0.6691, 0.5758], ["C", 0.3323, 0.0059, 0.5755], ["C", 0.1682, 0.17, 0.5766], ["C", 0.3368, 0.504, 0.5756], ["C", 0.5034, 0.8373, 0.5764], ["C", 0.5004, 0.3363, 0.5767], ["C", 0.6739, 0.6725, 0.5776], ["C", 0.8368, 0.0069, 0.5775], ["C", 0.663, 0.1661, 0.5771], ["C", 0.836, 0.4987, 0.5763], ["C", 0.9987, 0.8332, 0.5758], ["C", 0.0029, 0.3362, 0.5767], ["Si", 0.167, 0.6659, 0.5345], ["Si", 0.3343, 0.0024, 0.5346], ["Si", 0.1668, 0.1677, 0.5359], ["Si", 0.3343, 0.5006, 0.5354], ["Si", 0.5017, 0.8342, 0.536], ["Si", 0.4999, 0.3339, 0.5359], ["Si", 0.668, 0.6678, 0.5365], ["Si", 0.8336, 0.0018, 0.5366], ["Si", 0.6664, 0.1662, 0.5363], ["Si", 0.8331, 0.4991, 0.5359], ["Si", 0.9982, 0.8331, 0.5347], ["Si", 0.9997, 0.3329, 0.536], ["C", 0.1667, 0.5, 0.5222], ["C", 0.3333, 0.8333, 0.5222], ["C", 0.1667, 1.0, 0.5222], ["C", 0.3333, 0.3333, 0.5222], ["C", 0.5, 0.6667, 0.5222], ["C", 0.5, 0.1667, 0.5222], ["C", 0.6667, 0.5, 0.5222], ["C", 0.8333, 0.8333, 0.5222], ["C", 0.6667, 1.0, 0.5222], ["C", 0.8333, 0.3333, 0.5222], ["C", 0.0, 0.6667, 0.5222], ["C", 0.0, 0.1667, 0.5222], ["Si", 0.1667, 0.5, 0.4815], ["Si", 0.3333, 0.8333, 0.4815], ["Si", 0.1667, 1.0, 0.4815], ["Si", 0.3333, 0.3333, 0.4815], ["Si", 0.5, 0.6667, 0.4815], ["Si", 0.5, 0.1667, 0.4815], ["Si", 0.6667, 0.5, 0.4815], ["Si", 0.8333, 0.8333, 0.4815], ["Si", 0.6667, 1.0, 0.4815], ["Si", 0.8333, 0.3333, 0.4815], ["Si", 0.0, 0.6667, 0.4815], ["Si", 0.0, 0.1667, 0.4815], ["C", 0.1667, 0.6667, 0.4679], ["C", 0.3333, 0.0, 0.4679], ["C", 0.1667, 0.1667, 0.4679], ["C", 0.3333, 0.5, 0.4679], ["C", 0.5, 0.8333, 0.4679], ["C", 0.5, 0.3333, 0.4679], ["C", 0.6667, 0.6667, 0.4679], ["C", 0.8333, 0.0, 0.4679], ["C", 0.6667, 0.1667, 0.4679], ["C", 0.8333, 0.5, 0.4679], ["C", 0.0, 0.8333, 0.4679], ["C", 0.0, 0.3333, 0.4679], ["Si", 0.1667, 0.6667, 0.4273], ["Si", 0.3333, 0.0, 0.4273], ["Si", 0.1667, 0.1667, 0.4273], ["Si", 0.3333, 0.5, 0.4273], ["Si", 0.5, 0.8333, 0.4273], ["Si", 0.5, 0.3333, 0.4273], ["Si", 0.6667, 0.6667, 0.4273], ["Si", 0.8333, 0.0, 0.4273], ["Si", 0.6667, 0.1667, 0.4273], ["Si", 0.8333, 0.5, 0.4273], ["Si", 0.0, 0.8333, 0.4273], ["Si", 0.0, 0.3333, 0.4273], ["C", 1.0, 0.5, 0.4138], ["C", 0.1667, 0.8333, 0.4138], ["C", 0.0, 0.0, 0.4138], ["C", 0.1667, 0.3333, 0.4138], ["C", 0.3333, 0.6667, 0.4138], ["C", 0.3333, 0.1667, 0.4138], ["C", 0.5, 0.5, 0.4138], ["C", 0.6667, 0.8333, 0.4138], ["C", 0.5, 1.0, 0.4138], ["C", 0.6667, 0.3333, 0.4138], ["C", 0.8333, 0.6667, 0.4138], ["C", 0.8333, 0.1667, 0.4138], ["Si", 1.0, 0.5, 0.3731], ["Si", 0.1667, 0.8333, 0.3731], ["Si", 0.0, 0.0, 0.3731], ["Si", 0.1667, 0.3333, 0.3731], ["Si", 0.3333, 0.6667, 0.3731], ["Si", 0.3333, 0.1667, 0.3731], ["Si", 0.5, 0.5, 0.3731], ["Si", 0.6667, 0.8333, 0.3731], ["Si", 0.5, 1.0, 0.3731], ["Si", 0.6667, 0.3333, 0.3731], ["Si", 0.8333, 0.6667, 0.3731], ["Si", 0.8333, 0.1667, 0.3731], ["C", 0.1667, 0.6667, 0.3595], ["C", 0.3333, 0.0, 0.3595], ["C", 0.1667, 0.1667, 0.3595], ["C", 0.3333, 0.5, 0.3595], ["C", 0.5, 0.8333, 0.3595], ["C", 0.5, 0.3333, 0.3595], ["C", 0.6667, 0.6667, 0.3595], ["C", 0.8333, 0.0, 0.3595], ["C", 0.6667, 0.1667, 0.3595], ["C", 0.8333, 0.5, 0.3595], ["C", 0.0, 0.8333, 0.3595], ["C", 0.0, 0.3333, 0.3595], ["H", 0.1667, 0.6667, 0.3365], ["H", 0.3333, 0.0, 0.3365], ["H", 0.1667, 0.1667, 0.3365], ["H", 0.3333, 0.5, 0.3365], ["H", 0.5, 0.8333, 0.3365], ["H", 0.5, 0.3333, 0.3365], ["H", 0.6667, 0.6667, 0.3365], ["H", 0.8333, 0.0, 0.3365], ["H", 0.6667, 0.1667, 0.3365], ["H", 0.8333, 0.5, 0.3365], ["H", 0.0, 0.8333, 0.3365], ["H", 0.0, 0.3333, 0.3365], ["Si", 0.9993, 0.5012, 0.0076], ["Si", 0.1651, 0.836, 0.9993], ["Si", 0.0008, 0.0044, 0.9995], ["Si", 0.1685, 0.3384, 0.0011], ["Si", 0.3346, 0.6671, 0.9996], ["Si", 0.3323, 0.1653, 0.9989], ["Si", 0.497, 0.4992, 0.9981], ["Si", 0.665, 0.8339, 0.9989], ["Si", 0.4939, 0.9988, 0.9997], ["Si", 0.6661, 0.3284, 0.9978], ["Si", 0.8323, 0.6701, 0.9988], ["Si", 0.8333, 0.1665, 0.0003], ["C", 0.1672, 0.6685, 0.0131], ["C", 0.33, 0.9995, 0.0142], ["C", 0.1668, 0.1698, 0.0131], ["C", 0.3343, 0.5018, 0.0139], ["C", 0.499, 0.8338, 0.0129], ["C", 0.501, 0.3338, 0.0119], ["C", 0.6642, 0.6659, 0.0125], ["C", 0.8326, 0.0002, 0.0135], ["C", 0.6657, 0.1647, 0.0131], ["C", 0.8313, 0.501, 0.0125], ["C", 0.9985, 0.8353, 0.0129], ["C", 0.9993, 0.334, 0.0144], ["Si", 0.1677, 0.6679, 0.0548], ["Si", 0.3328, 0.0004, 0.0542], ["Si", 0.1671, 0.1669, 0.0539], ["Si", 0.3345, 0.5004, 0.0542], ["Si", 0.5003, 0.8335, 0.0538], ["Si", 0.5, 0.3332, 0.0532], ["Si", 0.666, 0.6666, 0.0535], ["Si", 0.8327, 0.9994, 0.054], ["Si", 0.6657, 0.1658, 0.0538], ["Si", 0.832, 0.5002, 0.0545], ["Si", 0.9997, 0.8344, 0.0538], ["Si", 0.9998, 0.3328, 0.0553], ["C", 0.1667, 0.5, 0.0676], ["C", 0.3333, 0.8333, 0.0676], ["C", 0.1667, 1.0, 0.0676], ["C", 0.3333, 0.3333, 0.0676], ["C", 0.5, 0.6667, 0.0676], ["C", 0.5, 0.1667, 0.0676], ["C", 0.6667, 0.5, 0.0676], ["C", 0.8333, 0.8333, 0.0676], ["C", 0.6667, 1.0, 0.0676], ["C", 0.8333, 0.3333, 0.0676], ["C", 0.0, 0.6667, 0.0676], ["C", 0.0, 0.1667, 0.0676], ["Si", 0.1667, 0.5, 0.1084], ["Si", 0.3333, 0.8333, 0.1084], ["Si", 0.1667, 1.0, 0.1084], ["Si", 0.3333, 0.3333, 0.1084], ["Si", 0.5, 0.6667, 0.1084], ["Si", 0.5, 0.1667, 0.1084], ["Si", 0.6667, 0.5, 0.1084], ["Si", 0.8333, 0.8333, 0.1084], ["Si", 0.6667, 1.0, 0.1084], ["Si", 0.8333, 0.3333, 0.1084], ["Si", 0.0, 0.6667, 0.1084], ["Si", 0.0, 0.1667, 0.1084], ["C", 0.1667, 0.6667, 0.122], ["C", 0.3333, 0.0, 0.122], ["C", 0.1667, 0.1667, 0.122], ["C", 0.3333, 0.5, 0.122], ["C", 0.5, 0.8333, 0.122], ["C", 0.5, 0.3333, 0.122], ["C", 0.6667, 0.6667, 0.122], ["C", 0.8333, 0.0, 0.122], ["C", 0.6667, 0.1667, 0.122], ["C", 0.8333, 0.5, 0.122], ["C", 0.0, 0.8333, 0.122], ["C", 0.0, 0.3333, 0.122], ["Si", 0.1667, 0.6667, 0.1626], ["Si", 0.3333, 0.0, 0.1626], ["Si", 0.1667, 0.1667, 0.1626], ["Si", 0.3333, 0.5, 0.1626], ["Si", 0.5, 0.8333, 0.1626], ["Si", 0.5, 0.3333, 0.1626], ["Si", 0.6667, 0.6667, 0.1626], ["Si", 0.8333, 0.0, 0.1626], ["Si", 0.6667, 0.1667, 0.1626], ["Si", 0.8333, 0.5, 0.1626], ["Si", 0.0, 0.8333, 0.1626], ["Si", 0.0, 0.3333, 0.1626], ["C", 1.0, 0.5, 0.176], ["C", 0.1667, 0.8333, 0.176], ["C", 0.0, 0.0, 0.176], ["C", 0.1667, 0.3333, 0.176], ["C", 0.3333, 0.6667, 0.176], ["C", 0.3333, 0.1667, 0.176], ["C", 0.5, 0.5, 0.176], ["C", 0.6667, 0.8333, 0.176], ["C", 0.5, 1.0, 0.176], ["C", 0.6667, 0.3333, 0.176], ["C", 0.8333, 0.6667, 0.176], ["C", 0.8333, 0.1667, 0.176], ["Si", 1.0, 0.5, 0.2168], ["Si", 0.1667, 0.8333, 0.2168], ["Si", 0.0, 0.0, 0.2168], ["Si", 0.1667, 0.3333, 0.2168], ["Si", 0.3333, 0.6667, 0.2168], ["Si", 0.3333, 0.1667, 0.2168], ["Si", 0.5, 0.5, 0.2168], ["Si", 0.6667, 0.8333, 0.2168], ["Si", 0.5, 1.0, 0.2168], ["Si", 0.6667, 0.3333, 0.2168], ["Si", 0.8333, 0.6667, 0.2168], ["Si", 0.8333, 0.1667, 0.2168], ["C", 0.1667, 0.6667, 0.2304], ["C", 0.3333, 0.0, 0.2304], ["C", 0.1667, 0.1667, 0.2304], ["C", 0.3333, 0.5, 0.2304], ["C", 0.5, 0.8333, 0.2304], ["C", 0.5, 0.3333, 0.2304], ["C", 0.6667, 0.6667, 0.2304], ["C", 0.8333, 0.0, 0.2304], ["C", 0.6667, 0.1667, 0.2304], ["C", 0.8333, 0.5, 0.2304], ["C", 0.0, 0.8333, 0.2304], ["C", 0.0, 0.3333, 0.2304], ["H", 0.1667, 0.6667, 0.2534], ["H", 0.3333, 0.0, 0.2534], ["H", 0.1667, 0.1667, 0.2534], ["H", 0.3333, 0.5, 0.2534], ["H", 0.5, 0.8333, 0.2534], ["H", 0.5, 0.3333, 0.2534], ["H", 0.6667, 0.6667, 0.2534], ["H", 0.8333, 0.0, 0.2534], ["H", 0.6667, 0.1667, 0.2534], ["H", 0.8333, 0.5, 0.2534], ["H", 0.0, 0.8333, 0.2534], ["H", 0.0, 0.3333, 0.2534], ["O", 0.7248, 0.6257, 0.7283], ["Zr", 0.2211, 0.3409, 0.7251], ["Zr", 0.3638, 0.7333, 0.8856], ["O", 0.4633, 0.6289, 0.9035], ["Ba", 0.3289, 0.0418, 0.7571], ["Ba", 0.6467, 0.4532, 0.9241], ["O", 0.9965, 0.0132, 0.9638], ["Ba", 0.8548, 0.0755, 0.861], ["O", 0.3248, 0.151, 0.9643], ["O", 0.1645, 0.7705, 0.7279], ["O", 0.4488, 0.7629, 0.7528], ["Zr", 0.404, 0.3563, 0.6523], ["O", 0.3977, 0.897, 0.9081], ["O", 0.8586, 0.1799, 0.9656], ["O", 0.2159, 0.3065, 0.915], ["O", 0.83, 0.1963, 0.6266], ["O", 0.4172, 0.2602, 0.7968], ["O", 0.0995, 0.1038, 0.8618], ["O", 0.2059, 0.5391, 0.7271], ["O", 0.025, 0.5104, 0.625], ["Zr", 0.2985, 0.5673, 0.7721], ["O", 0.4798, 0.4978, 0.9626], ["O", 0.0049, 0.1979, 0.7187], ["Zr", 0.5295, 0.4398, 0.7761], ["O", 0.1782, 0.348, 0.7678], ["O", 0.5729, 0.3139, 0.7468], ["O", 0.229, 0.699, 0.6772], ["Zr", 0.267, 0.1835, 0.8898], ["O", 0.9965, 0.347, 0.8453], ["Ba", 0.6596, 0.1102, 0.9275], ["O", 0.0035, 0.9268, 0.687], ["O", 0.3288, 0.6572, 0.9648], ["Ba", 0.899, 0.4463, 0.8037], ["O", 0.8567, 0.5009, 0.8747], ["O", 0.6824, 0.3261, 0.9636], ["O", 0.1872, 0.3514, 0.6251], ["O", 0.8831, 0.5751, 0.6838], ["O", 0.8751, 0.4445, 0.7378], ["Zr", 0.0139, 0.4605, 0.8801], ["Zr", 0.6924, 0.4308, 0.7139], ["Zr", 0.8364, 0.4168, 0.6538], ["O", 0.8635, 0.0156, 0.9152], ["O", 0.0131, 0.4189, 0.6764], ["Zr", 0.8275, 0.8378, 0.9385], ["O", 0.5105, 0.7386, 0.6965], ["O", 0.7069, 0.0755, 0.8089], ["O", 0.161, 0.3503, 0.966], ["O", 0.6928, 0.8095, 0.7751], ["O", 0.6724, 0.8364, 0.9636], ["O", 0.2699, 0.9606, 0.8441], ["Ba", 0.7392, 0.7225, 0.6648], ["O", 0.3342, 0.179, 0.6263], ["O", 0.8638, 0.657, 0.6257], ["Zr", 0.3254, 0.5163, 0.9363], ["O", 0.4406, 0.1723, 0.9082], ["O", 0.0181, 0.7442, 0.8119], ["Zr", 0.3609, 0.7848, 0.7144], ["O", 0.4377, 0.5553, 0.8005], ["Zr", 0.9968, 0.0, 0.7249], ["Ba", 0.6051, 0.0057, 0.6621], ["O", 0.559, 0.4222, 0.6803], ["Ba", 0.5976, 0.6025, 0.8575], ["Zr", 0.2023, 0.5266, 0.654], ["Ba", 0.2071, 0.2903, 0.8221], ["Zr", 0.039, 0.5711, 0.7122], ["O", 0.2691, 0.3948, 0.6781], ["Ba", 0.004, 0.8146, 0.8706], ["O", 0.166, 0.8342, 0.9647], ["O", 0.8295, 0.6757, 0.9637], ["Ba", 0.7474, 0.1487, 0.7377], ["O", 0.1644, 0.5958, 0.7962], ["O", 0.195, 0.5655, 0.909], ["O", 0.0033, 0.9232, 0.7644], ["O", 0.0133, 0.9902, 0.6246], ["O", 0.4372, 0.5005, 0.7426], ["O", 0.7211, 0.2819, 0.6862], ["O", 0.2239, 0.1553, 0.7239], ["Zr", 0.8604, 0.7823, 0.7937], ["O", 0.4078, 0.328, 0.8608], ["Zr", 0.6157, 0.7337, 0.7333], ["Zr", 0.5874, 0.8697, 0.8069], ["O", 0.1496, 0.9815, 0.9116], ["Ba", 0.9908, 0.1513, 0.6606], ["Zr", 0.306, 0.9901, 0.9371], ["O", 0.4769, 0.9964, 0.9652], ["Zr", 0.2227, 0.7853, 0.8221], ["O", 0.7772, 0.9289, 0.7189], ["O", 0.5043, 0.5124, 0.6247], ["O", 0.4503, 0.9828, 0.6239], ["O", 0.1822, 0.6647, 0.8586], ["O", 0.3299, 0.6645, 0.6238], ["O", 0.6746, 0.8542, 0.6265], ["Ba", 0.1508, 0.8766, 0.6518], ["O", 0.4087, 0.8903, 0.799], ["O", 0.6678, 0.3428, 0.6252], ["O", 0.7964, 0.8437, 0.8281], ["O", 0.5071, 0.8039, 0.849], ["Ba", 0.507, 0.1626, 0.8392], ["O", 0.7775, 0.7213, 0.9037], ["Zr", 0.0113, 0.1965, 0.9359], ["O", 0.7232, 0.5585, 0.7956], ["O", 0.933, 0.2882, 0.9078], ["O", 0.4769, 0.9946, 0.7141]]}, "structure_after_r2scan": {"lattice_angstrom": [[9.228, 5.328, 0.0], [-9.228, 5.328, 0.0], [0.0, 0.0, 46.459]], "sites_fractional": [["Si", 0.002, 0.5004, 0.5903], ["Si", 0.1675, 0.8351, 0.5798], ["Si", 0.0047, 0.0014, 0.5902], ["Si", 0.1698, 0.3349, 0.5896], ["Si", 0.3387, 0.6695, 0.5902], ["Si", 0.3323, 0.1685, 0.5901], ["Si", 0.5027, 0.5039, 0.5897], ["Si", 0.6716, 0.8382, 0.5928], ["Si", 0.4942, 0.9975, 0.5909], ["Si", 0.6661, 0.3347, 0.5901], ["Si", 0.8389, 0.6658, 0.591], ["Si", 0.8306, 0.1711, 0.5917], ["C", 0.169, 0.6673, 0.5764], ["C", 0.3331, 0.0036, 0.5753], ["C", 0.1683, 0.1688, 0.576], ["C", 0.3355, 0.5023, 0.5762], ["C", 0.5031, 0.8352, 0.5771], ["C", 0.4999, 0.3349, 0.5767], ["C", 0.6714, 0.6699, 0.5778], ["C", 0.8365, 0.0047, 0.578], ["C", 0.6632, 0.1658, 0.5771], ["C", 0.8357, 0.4993, 0.5765], ["C", 0.9996, 0.8333, 0.575], ["C", 0.0013, 0.3344, 0.577], ["Si", 0.1668, 0.6656, 0.5348], ["Si", 0.3341, 0.0018, 0.5345], ["Si", 0.1669, 0.1675, 0.5358], ["Si", 0.3343, 0.5005, 0.5358], ["Si", 0.5016, 0.8336, 0.5364], ["Si", 0.4998, 0.3338, 0.536], ["Si", 0.6673, 0.6672, 0.5366], ["Si", 0.8336, 0.0014, 0.5368], ["Si", 0.6663, 0.166, 0.5364], ["Si", 0.8333, 0.4992, 0.536], ["Si", 0.9988, 0.8332, 0.5345], ["Si", 0.9993, 0.3326, 0.5362], ["C", 0.1667, 0.5, 0.5222], ["C", 0.3333, 0.8333, 0.5222], ["C", 0.1667, 1.0, 0.5222], ["C", 0.3333, 0.3333, 0.5222], ["C", 0.5, 0.6667, 0.5222], ["C", 0.5, 0.1667, 0.5222], ["C", 0.6667, 0.5, 0.5222], ["C", 0.8333, 0.8333, 0.5222], ["C", 0.6667, 1.0, 0.5222], ["C", 0.8333, 0.3333, 0.5222], ["C", 0.0, 0.6667, 0.5222], ["C", 0.0, 0.1667, 0.5222], ["Si", 0.1667, 0.5, 0.4815], ["Si", 0.3333, 0.8333, 0.4815], ["Si", 0.1667, 1.0, 0.4815], ["Si", 0.3333, 0.3333, 0.4815], ["Si", 0.5, 0.6667, 0.4815], ["Si", 0.5, 0.1667, 0.4815], ["Si", 0.6667, 0.5, 0.4815], ["Si", 0.8333, 0.8333, 0.4815], ["Si", 0.6667, 1.0, 0.4815], ["Si", 0.8333, 0.3333, 0.4815], ["Si", 0.0, 0.6667, 0.4815], ["Si", 0.0, 0.1667, 0.4815], ["C", 0.1667, 0.6667, 0.4679], ["C", 0.3333, 0.0, 0.4679], ["C", 0.1667, 0.1667, 0.4679], ["C", 0.3333, 0.5, 0.4679], ["C", 0.5, 0.8333, 0.4679], ["C", 0.5, 0.3333, 0.4679], ["C", 0.6667, 0.6667, 0.4679], ["C", 0.8333, 0.0, 0.4679], ["C", 0.6667, 0.1667, 0.4679], ["C", 0.8333, 0.5, 0.4679], ["C", 0.0, 0.8333, 0.4679], ["C", 0.0, 0.3333, 0.4679], ["Si", 0.1667, 0.6667, 0.4273], ["Si", 0.3333, 0.0, 0.4273], ["Si", 0.1667, 0.1667, 0.4273], ["Si", 0.3333, 0.5, 0.4273], ["Si", 0.5, 0.8333, 0.4273], ["Si", 0.5, 0.3333, 0.4273], ["Si", 0.6667, 0.6667, 0.4273], ["Si", 0.8333, 0.0, 0.4273], ["Si", 0.6667, 0.1667, 0.4273], ["Si", 0.8333, 0.5, 0.4273], ["Si", 0.0, 0.8333, 0.4273], ["Si", 0.0, 0.3333, 0.4273], ["C", 1.0, 0.5, 0.4138], ["C", 0.1667, 0.8333, 0.4138], ["C", 0.0, 0.0, 0.4138], ["C", 0.1667, 0.3333, 0.4138], ["C", 0.3333, 0.6667, 0.4138], ["C", 0.3333, 0.1667, 0.4138], ["C", 0.5, 0.5, 0.4138], ["C", 0.6667, 0.8333, 0.4138], ["C", 0.5, 1.0, 0.4138], ["C", 0.6667, 0.3333, 0.4138], ["C", 0.8333, 0.6667, 0.4138], ["C", 0.8333, 0.1667, 0.4138], ["Si", 1.0, 0.5, 0.3731], ["Si", 0.1667, 0.8333, 0.3731], ["Si", 0.0, 0.0, 0.3731], ["Si", 0.1667, 0.3333, 0.3731], ["Si", 0.3333, 0.6667, 0.3731], ["Si", 0.3333, 0.1667, 0.3731], ["Si", 0.5, 0.5, 0.3731], ["Si", 0.6667, 0.8333, 0.3731], ["Si", 0.5, 1.0, 0.3731], ["Si", 0.6667, 0.3333, 0.3731], ["Si", 0.8333, 0.6667, 0.3731], ["Si", 0.8333, 0.1667, 0.3731], ["C", 0.1667, 0.6667, 0.3595], ["C", 0.3333, 0.0, 0.3595], ["C", 0.1667, 0.1667, 0.3595], ["C", 0.3333, 0.5, 0.3595], ["C", 0.5, 0.8333, 0.3595], ["C", 0.5, 0.3333, 0.3595], ["C", 0.6667, 0.6667, 0.3595], ["C", 0.8333, 0.0, 0.3595], ["C", 0.6667, 0.1667, 0.3595], ["C", 0.8333, 0.5, 0.3595], ["C", 0.0, 0.8333, 0.3595], ["C", 0.0, 0.3333, 0.3595], ["H", 0.1667, 0.6667, 0.3365], ["H", 0.3333, 0.0, 0.3365], ["H", 0.1667, 0.1667, 0.3365], ["H", 0.3333, 0.5, 0.3365], ["H", 0.5, 0.8333, 0.3365], ["H", 0.5, 0.3333, 0.3365], ["H", 0.6667, 0.6667, 0.3365], ["H", 0.8333, 0.0, 0.3365], ["H", 0.6667, 0.1667, 0.3365], ["H", 0.8333, 0.5, 0.3365], ["H", 0.0, 0.8333, 0.3365], ["H", 0.0, 0.3333, 0.3365], ["Si", 0.9983, 0.499, 0.0074], ["Si", 0.164, 0.8322, 0.9998], ["Si", 0.9987, 0.0002, 0.9997], ["Si", 0.1669, 0.3351, 0.0011], ["Si", 0.3329, 0.6635, 0.9995], ["Si", 0.3309, 0.1617, 0.9987], ["Si", 0.4959, 0.4963, 0.9981], ["Si", 0.664, 0.8311, 0.9992], ["Si", 0.4937, 0.9962, 1.0], ["Si", 0.6658, 0.3264, 0.998], ["Si", 0.8313, 0.6667, 0.9992], ["Si", 0.8322, 0.1636, 0.0004], ["C", 0.1665, 0.6657, 0.0135], ["C", 0.3296, 0.9971, 0.0143], ["C", 0.1656, 0.1667, 0.013], ["C", 0.333, 0.4988, 0.0139], ["C", 0.4978, 0.8309, 0.0129], ["C", 0.4997, 0.331, 0.0118], ["C", 0.6633, 0.6633, 0.0127], ["C", 0.8315, 0.9975, 0.0136], ["C", 0.665, 0.1624, 0.0132], ["C", 0.8306, 0.4986, 0.0129], ["C", 0.9978, 0.8325, 0.0131], ["C", 0.9982, 0.3319, 0.0144], ["Si", 0.1674, 0.6672, 0.0548], ["Si", 0.3326, 0.9999, 0.0541], ["Si", 0.167, 0.1665, 0.0538], ["Si", 0.3343, 0.4999, 0.0541], ["Si", 0.5, 0.8328, 0.0537], ["Si", 0.4997, 0.3325, 0.053], ["Si", 0.6657, 0.6661, 0.0535], ["Si", 0.8323, 0.9989, 0.054], ["Si", 0.6656, 0.1652, 0.0537], ["Si", 0.832, 0.4998, 0.0545], ["Si", 0.9996, 0.8339, 0.0538], ["Si", 0.9996, 0.3326, 0.0552], ["C", 0.1667, 0.5, 0.0676], ["C", 0.3333, 0.8333, 0.0676], ["C", 0.1667, 1.0, 0.0676], ["C", 0.3333, 0.3333, 0.0676], ["C", 0.5, 0.6667, 0.0676], ["C", 0.5, 0.1667, 0.0676], ["C", 0.6667, 0.5, 0.0676], ["C", 0.8333, 0.8333, 0.0676], ["C", 0.6667, 1.0, 0.0676], ["C", 0.8333, 0.3333, 0.0676], ["C", 0.0, 0.6667, 0.0676], ["C", 0.0, 0.1667, 0.0676], ["Si", 0.1667, 0.5, 0.1084], ["Si", 0.3333, 0.8333, 0.1084], ["Si", 0.1667, 1.0, 0.1084], ["Si", 0.3333, 0.3333, 0.1084], ["Si", 0.5, 0.6667, 0.1084], ["Si", 0.5, 0.1667, 0.1084], ["Si", 0.6667, 0.5, 0.1084], ["Si", 0.8333, 0.8333, 0.1084], ["Si", 0.6667, 1.0, 0.1084], ["Si", 0.8333, 0.3333, 0.1084], ["Si", 0.0, 0.6667, 0.1084], ["Si", 0.0, 0.1667, 0.1084], ["C", 0.1667, 0.6667, 0.122], ["C", 0.3333, 0.0, 0.122], ["C", 0.1667, 0.1667, 0.122], ["C", 0.3333, 0.5, 0.122], ["C", 0.5, 0.8333, 0.122], ["C", 0.5, 0.3333, 0.122], ["C", 0.6667, 0.6667, 0.122], ["C", 0.8333, 0.0, 0.122], ["C", 0.6667, 0.1667, 0.122], ["C", 0.8333, 0.5, 0.122], ["C", 0.0, 0.8333, 0.122], ["C", 0.0, 0.3333, 0.122], ["Si", 0.1667, 0.6667, 0.1626], ["Si", 0.3333, 0.0, 0.1626], ["Si", 0.1667, 0.1667, 0.1626], ["Si", 0.3333, 0.5, 0.1626], ["Si", 0.5, 0.8333, 0.1626], ["Si", 0.5, 0.3333, 0.1626], ["Si", 0.6667, 0.6667, 0.1626], ["Si", 0.8333, 0.0, 0.1626], ["Si", 0.6667, 0.1667, 0.1626], ["Si", 0.8333, 0.5, 0.1626], ["Si", 0.0, 0.8333, 0.1626], ["Si", 0.0, 0.3333, 0.1626], ["C", 1.0, 0.5, 0.176], ["C", 0.1667, 0.8333, 0.176], ["C", 0.0, 0.0, 0.176], ["C", 0.1667, 0.3333, 0.176], ["C", 0.3333, 0.6667, 0.176], ["C", 0.3333, 0.1667, 0.176], ["C", 0.5, 0.5, 0.176], ["C", 0.6667, 0.8333, 0.176], ["C", 0.5, 1.0, 0.176], ["C", 0.6667, 0.3333, 0.176], ["C", 0.8333, 0.6667, 0.176], ["C", 0.8333, 0.1667, 0.176], ["Si", 1.0, 0.5, 0.2168], ["Si", 0.1667, 0.8333, 0.2168], ["Si", 0.0, 0.0, 0.2168], ["Si", 0.1667, 0.3333, 0.2168], ["Si", 0.3333, 0.6667, 0.2168], ["Si", 0.3333, 0.1667, 0.2168], ["Si", 0.5, 0.5, 0.2168], ["Si", 0.6667, 0.8333, 0.2168], ["Si", 0.5, 1.0, 0.2168], ["Si", 0.6667, 0.3333, 0.2168], ["Si", 0.8333, 0.6667, 0.2168], ["Si", 0.8333, 0.1667, 0.2168], ["C", 0.1667, 0.6667, 0.2304], ["C", 0.3333, 0.0, 0.2304], ["C", 0.1667, 0.1667, 0.2304], ["C", 0.3333, 0.5, 0.2304], ["C", 0.5, 0.8333, 0.2304], ["C", 0.5, 0.3333, 0.2304], ["C", 0.6667, 0.6667, 0.2304], ["C", 0.8333, 0.0, 0.2304], ["C", 0.6667, 0.1667, 0.2304], ["C", 0.8333, 0.5, 0.2304], ["C", 0.0, 0.8333, 0.2304], ["C", 0.0, 0.3333, 0.2304], ["H", 0.1667, 0.6667, 0.2534], ["H", 0.3333, 0.0, 0.2534], ["H", 0.1667, 0.1667, 0.2534], ["H", 0.3333, 0.5, 0.2534], ["H", 0.5, 0.8333, 0.2534], ["H", 0.5, 0.3333, 0.2534], ["H", 0.6667, 0.6667, 0.2534], ["H", 0.8333, 0.0, 0.2534], ["H", 0.6667, 0.1667, 0.2534], ["H", 0.8333, 0.5, 0.2534], ["H", 0.0, 0.8333, 0.2534], ["H", 0.0, 0.3333, 0.2534], ["O", 0.702, 0.5824, 0.7288], ["Zr", 0.199, 0.3065, 0.724], ["Zr", 0.3486, 0.714, 0.885], ["O", 0.453, 0.6143, 0.902], ["Ba", 0.3104, 0.0132, 0.7567], ["Ba", 0.641, 0.4409, 0.9239], ["O", 0.9926, 0.0043, 0.9641], ["Ba", 0.838, 0.0404, 0.8609], ["O", 0.3219, 0.1431, 0.9642], ["O", 0.143, 0.7338, 0.7294], ["O", 0.4338, 0.7266, 0.7577], ["Zr", 0.3895, 0.3374, 0.6517], ["O", 0.3929, 0.8797, 0.908], ["O", 0.8568, 0.1735, 0.9657], ["O", 0.2152, 0.2927, 0.9159], ["O", 0.8243, 0.1913, 0.627], ["O", 0.4061, 0.2208, 0.797], ["O", 0.0848, 0.0788, 0.8641], ["O", 0.1882, 0.5067, 0.7293], ["O", 0.0181, 0.5029, 0.626], ["Zr", 0.2801, 0.5165, 0.7736], ["O", 0.4782, 0.4933, 0.9627], ["O", 0.9838, 0.1616, 0.7176], ["Zr", 0.5191, 0.4022, 0.777], ["O", 0.1455, 0.3031, 0.7673], ["O", 0.5588, 0.2765, 0.7467], ["O", 0.218, 0.6726, 0.6793], ["Zr", 0.2578, 0.1641, 0.8906], ["O", 0.973, 0.3138, 0.8452], ["Ba", 0.6589, 0.1017, 0.9274], ["O", 0.9765, 0.8883, 0.6866], ["O", 0.3253, 0.6498, 0.9647], ["Ba", 0.8988, 0.4185, 0.8014], ["O", 0.843, 0.4748, 0.878], ["O", 0.683, 0.323, 0.9639], ["O", 0.1814, 0.3397, 0.6252], ["O", 0.8613, 0.531, 0.6833], ["O", 0.859, 0.4087, 0.7373], ["Zr", 0.0017, 0.4361, 0.8798], ["Zr", 0.6734, 0.3904, 0.7132], ["Zr", 0.8194, 0.3642, 0.654], ["O", 0.857, 0.0035, 0.9157], ["O", 0.005, 0.3889, 0.6767], ["Zr", 0.8208, 0.826, 0.9388], ["O", 0.4877, 0.6986, 0.6996], ["O", 0.6937, 0.0395, 0.8025], ["O", 0.1579, 0.3443, 0.966], ["O", 0.668, 0.756, 0.778], ["O", 0.67, 0.8317, 0.9639], ["O", 0.2592, 0.9314, 0.8467], ["Ba", 0.7185, 0.6836, 0.6651], ["O", 0.3311, 0.1685, 0.6257], ["O", 0.8689, 0.6728, 0.6249], ["Zr", 0.3206, 0.5067, 0.9366], ["O", 0.4354, 0.1569, 0.9083], ["O", 0.0122, 0.7125, 0.8105], ["Zr", 0.3405, 0.746, 0.7184], ["O", 0.4135, 0.4959, 0.8018], ["Zr", 0.9779, 0.9661, 0.7248], ["Ba", 0.5718, 0.954, 0.6642], ["O", 0.5375, 0.3838, 0.6806], ["Ba", 0.5766, 0.5752, 0.8552], ["Zr", 0.1908, 0.5074, 0.6536], ["Ba", 0.1857, 0.2326, 0.8206], ["Zr", 0.0212, 0.538, 0.7119], ["O", 0.2556, 0.3722, 0.6784], ["Ba", 0.9951, 0.787, 0.872], ["O", 0.1643, 0.8254, 0.9652], ["O", 0.828, 0.6693, 0.9642], ["Ba", 0.7316, 0.1144, 0.7403], ["O", 0.1706, 0.5699, 0.7994], ["O", 0.186, 0.5492, 0.9093], ["O", 0.9852, 0.8956, 0.7649], ["O", 0.0232, 0.9892, 0.624], ["O", 0.415, 0.458, 0.7441], ["O", 0.7014, 0.2352, 0.6861], ["O", 0.2037, 0.1225, 0.7224], ["Zr", 0.8492, 0.7474, 0.7948], ["O", 0.3932, 0.2977, 0.8598], ["Zr", 0.5987, 0.6936, 0.7354], ["Zr", 0.5513, 0.8396, 0.8021], ["O", 0.1439, 0.9649, 0.9128], ["Ba", 0.9714, 0.1203, 0.6601], ["Zr", 0.3053, 0.979, 0.9376], ["O", 0.4779, 0.9923, 0.9654], ["Zr", 0.213, 0.762, 0.8222], ["O", 0.7563, 0.8901, 0.7219], ["O", 0.4983, 0.5016, 0.6255], ["O", 0.4557, 0.9853, 0.6243], ["O", 0.1637, 0.6384, 0.8591], ["O", 0.3252, 0.6588, 0.625], ["O", 0.678, 0.8467, 0.6275], ["Ba", 0.1224, 0.8396, 0.651], ["O", 0.3891, 0.8859, 0.7973], ["O", 0.6702, 0.3454, 0.6251], ["O", 0.812, 0.8118, 0.831], ["O", 0.4806, 0.7784, 0.8444], ["Ba", 0.4967, 0.1337, 0.8408], ["O", 0.7665, 0.7081, 0.9041], ["Zr", 0.009, 0.1835, 0.9366], ["O", 0.7115, 0.5198, 0.7972], ["O", 0.9298, 0.2727, 0.9086], ["O", 0.4616, 0.9546, 0.7179]]}, "definitions": "The barrier for holes is the channel's valence edge less the insulator's, and that for electrons is the insulator's conduction edge less the channel's. By our own rule, the glass's valence edge passes over one filled level for every 20 anions, which in oxides usually puts it 0.2 to 0.7 eV under the highest, and with nitrogen can put it further. Its conduction edge passes over up to as many empty levels that are spread over fewer than ten atoms.", "run_times": ["r²SCAN and HSE06 on the channel's crystal (8 atoms): 8 s on 16 vCPUs (Intel Xeon).", "melt, quench and vibrations of the glass with PET-MAD, 6 runs (96 atoms): 1,383 to 2,391 s each on 4 vCPUs (AMD EPYC).", "r²SCAN relaxation of the glass in the DFT code, 6 runs (96 atoms): 155 to 1,213 s each on 16 vCPUs (Intel Xeon).", "levels of the glass in the DFT code, once with HSE06 and twice with dielectric-dependent PBE0, 6 runs (96 atoms): 317 to 532 s each on 16 vCPUs (Intel Xeon).", "melt and quench of the insulator on the channel with PET-MAD, 10 runs (271 atoms): 1,001 to 1,258 s each on 16 vCPUs (Intel Xeon).", "r²SCAN relaxation of the stack in the DFT code, 10 runs (367 atoms): 200 to 498 s each on 16 vCPUs (Intel Xeon)."]}